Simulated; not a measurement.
{"material": "Pd₂Ge on ZnO(000-1)", "family": "contacts to zinc oxide and gallium oxide", "design": {"semiconductor": "ZnO", "face": "(000-1)", "contact": "Pd2Ge"}, "name": "Pd₂Ge on ZnO(000-1)", "semiconductor": "ZnO", "semiconductor_face": "(000-1)", "contact": "Pd2Ge", "contact_structure": "Fe₂P type", "contact_space_group": "P-62m", "spin": "none, so any magnetic order is left out", "terminating_element": null, "segregated_element": null, "method": "Periodic cells of alternating semiconductor and contact, each with two interfaces and its own orientation of the contact, which takes the strain. The learned potential PET-MAD chose each cell's endings and arrangement. Our DFT code then relaxed all but the semiconductor's middle in r²SCAN (PAW, 480 eV). A barrier joins r²SCAN's Fermi level to the bulk's HSE06 band edges through the electrostatic potential in that middle, with spin–orbit coupling in the valence edge. It is the named face's, and the interface energy is the mean of that face's and the opposite one's. The interface energy is against the bulk semiconductor and the strained contact, whose strain energy is the learned potential's, at the chemical potentials given, which are in the middle of any range that is left free, and against the pure element for any added atoms. That with no reservoir has each cell at the potentials that favour it least, of those that the two crystals allow. A relaxation has settled once its forces are under 0.12 eV/Å and the next step promises under 0.03 eV, or once they are under 0.35 eV/Å and two steps have gained under 0.03 eV.", "check_against_measurements": {"summary": "This method failed its comparison with measurements on such contacts. Against published electron barriers of 28 contacts on ZnO and β-Ga₂O₃, it was 0.57 eV off (root mean square), and 0.28 eV too low on average. The difference between two contacts was 0.75 eV off, which is worse than the 0.25 eV of predicting none, as it makes barriers vary with the metal far more than measured ones do. Compounds and interface energies are unchecked. That comparison came before the search was made to favour stoichiometric faces, and a rerun of most of its cases was still worse than predicting none. The calculated gaps of ZnO and β-Ga₂O₃ are only 2.50 and 4.19 eV, against a measured 3.35 (as quoted in Allen's thesis, University of Canterbury, 2008) and 4.88 (as quoted by Mock et al., Physical Review B 96, 245205, 2017), so hole barriers are probably too low. So these values are this method's, and aren't known to be a real contact's.", "properties": {}}, "notes": ["with one cell, the barrier is that of the arrangement found, and another search could give a different one", "on this polar face the barrier is rough, as the potential's slope in the semiconductor's middle is followed in a straight line to the face", "every interface is clean and at 0 K; the search lets the outer 3 to 4 Å of each crystal mix, which for a reactive metal can take up most or all of the contact, as that may be only 11 Å thick", "the search is short and can miss the lowest arrangement, and the barriers have no image lowering or band bending", "the k-mesh is shifted to leave out the zone's centre, so states at a band's very edge aren't sampled; a negative barrier means that the Fermi level lies in the band, and its size is rough", "VASP supplied the band edges' small steps from the k-mesh to the true extrema, and the spin–orbit shift", "in choosing the cells, any more or less O than a stoichiometric face has was priced at whichever end of the semiconductor's range of chemical potentials favours it least", "the search could add or remove outer atoms, so the element that meets the contact needn't be the one that usually ends this face"], "electron_barrier_eV": 0.42, "hole_barrier_eV": 2.08, "hse06_band_gap_eV": 2.5, "interface_energy_J_per_m2": 1.41, "interface_energy_with_no_reservoir_J_per_m2": 1.41, "values_are": "means over the cells", "cells_without_a_result": 0, "barrier_standard_error_eV": 0.27, "barrier_standard_error_is": "from the 0.27 eV by which such a contact's cells usually scatter", "chemical_potentials_against_the_elements_eV": {"Zn": -1.64, "O": -1.64, "Pd": -0.4, "Ge": -0.8}, "cells": [{"contact_face": "(0001)", "contact_strains_percent": [-3.1, -3.1], "area_angstrom2": 36.3, "formula": "Ge12O36Pd24Zn36", "electron_barrier_eV": 0.42, "hole_barrier_eV": 2.08, "interface_energy_J_per_m2": 1.41, "rough_electron_barrier_at_the_opposite_face_eV": 0.17, "k_mesh": [6, 6, 1], "largest_force_eV_per_angstrom": 0.076, "relaxation_settled": true, "thickest_mixed_layer_angstrom": 0.0, "contact_atoms": 36, "contact_atoms_over_3.6_angstrom_from_the_semiconductors": 27, "structure_from_the_learned_potential": {"lattice_angstrom": [[6.478, 0.0, 0.0], [3.239, 5.61, 0.0], [0.011, -1.905, 38.768]], "species": ["Pd", "Pd", "Pd", "Ge", "Ge", "Ge", "Pd", "Pd", "Pd", "Zn", "Zn", "Zn", "Zn", "O", "O", "O", "O", "Zn", "Zn", "Zn", "Zn", "O", "O", "O", "O", "Zn", "Zn", "Zn", "Zn", "O", "O", "O", "O", "Zn", "Zn", "Zn", "Zn", "O", "O", "O", "O", "Zn", "Zn", "Zn", "Zn", "O", "O", "O", "O", "Zn", "Zn", "Zn", "Zn", "O", "O", "O", "O", "Zn", "Zn", "Zn", "Zn", "O", "O", "O", "O", "Zn", "Zn", "Zn", "Zn", "O", "O", "O", "O", "Zn", "Zn", "Zn", "Zn", "O", "O", "O", "O", "Ge", "Pd", "Pd", "Pd", "Ge", "Ge", "Pd", "Pd", "Pd", "Ge", "Pd", "Pd", "Pd", "Ge", "Pd", "Pd", "Ge", "Pd", "Ge", "Pd", "Pd", "Pd", "Ge", "Pd", "Pd", "Ge", "Pd"], "cartesian_positions_angstrom": [[5.823, 0.044, -14.953], [5.203, 3.375, -14.953], [1.918, 2.241, -14.953], [3.237, 0.018, -14.902], [6.475, 1.888, -13.198], [3.235, 3.758, -13.241], [4.787, 5.615, -13.055], [4.07, 1.486, -13.056], [7.328, 4.174, -13.054], [3.239, 0.013, -10.902], [8.076, 2.851, -10.746], [4.841, 2.78, -10.745], [0.044, 0.011, -10.746], [6.432, 3.758, -10.114], [1.648, 0.987, -10.113], [4.881, 0.902, -10.114], [3.24, 3.75, -10.106], [6.466, 3.755, -8.122], [1.634, 0.951, -8.121], [4.861, 0.926, -8.122], [3.24, 3.747, -8.105], [0.015, 0.01, -7.518], [8.09, 2.823, -7.517], [4.856, 2.8, -7.518], [3.241, 0.008, -7.507], [0.004, 0.004, -5.526], [1.617, 2.811, -5.526], [3.239, 0.004, -5.52], [4.858, 2.805, -5.526], [4.861, 0.937, -4.912], [6.475, 3.743, -4.912], [1.621, 0.942, -4.912], [3.24, 3.744, -4.915], [4.858, 0.935, -2.929], [6.478, 3.74, -2.929], [1.619, 0.935, -2.929], [3.239, 3.74, -2.929], [0.0, 0.0, -2.296], [1.619, 2.805, -2.296], [3.239, 0.0, -2.296], [4.858, 2.805, -2.296], [0.0, 0.0, -0.316], [1.619, 2.805, -0.316], [3.239, 0.0, -0.316], [4.858, 2.805, -0.316], [4.858, 0.935, 0.316], [6.478, 3.74, 0.316], [1.619, 0.935, 0.316], [3.239, 3.74, 0.316], [4.858, 0.935, 2.296], [6.478, 3.74, 2.296], [1.619, 0.935, 2.296], [3.239, 3.74, 2.296], [0.0, 0.0, 2.929], [1.619, 2.805, 2.929], [3.239, 0.0, 2.929], [4.858, 2.805, 2.929], [-0.002, -0.005, 4.904], [1.616, 2.797, 4.905], [3.241, -0.004, 4.905], [4.854, 2.803, 4.905], [4.858, 0.934, 5.536], [6.476, 3.736, 5.536], [1.62, 0.928, 5.535], [3.234, 3.736, 5.536], [6.476, 3.731, 7.509], [3.222, 3.74, 7.51], [1.617, 0.908, 7.509], [4.872, 0.934, 7.509], [8.087, 2.784, 8.14], [4.85, 2.81, 8.14], [6.49, 5.601, 8.14], [3.237, 5.602, 8.148], [4.771, 2.802, 10.105], [1.653, 2.71, 10.104], [3.286, 0.057, 10.105], [3.235, 5.597, 10.15], [4.884, 0.963, 10.723], [3.187, 3.732, 10.722], [1.636, 0.876, 10.725], [6.477, 3.727, 10.72], [6.486, 3.729, 12.597], [5.246, 1.528, 12.842], [2.535, 3.76, 12.842], [1.958, 0.293, 12.844], [3.247, 1.859, 14.401], [3.246, 5.598, 14.477], [4.812, 3.722, 14.591], [7.317, 5.182, 14.592], [7.328, 2.281, 14.59], [6.486, 3.727, 16.445], [1.955, 0.359, 16.404], [5.184, 1.487, 16.405], [2.598, 3.718, 16.404], [3.247, 5.595, 18.225], [4.795, 3.726, 18.274], [7.329, 2.261, 18.274], [3.247, 1.855, 18.231], [7.332, 5.189, 18.275], [6.486, 3.724, 20.122], [1.954, 0.352, 20.116], [5.189, 1.486, 20.116], [2.595, 3.721, 20.117], [3.247, 5.593, 21.934], [4.807, 3.719, 21.975], [7.329, 2.271, 21.976], [3.247, 1.854, 21.955], [7.322, 5.18, 21.976]]}, "structure_relaxed_in_r2scan": {"lattice_angstrom": [[6.478, 0.0, 0.0], [3.239, 5.61, 0.0], [-0.022, -1.838, 38.768]], "species": ["Pd", "Pd", "Pd", "Ge", "Ge", "Ge", "Pd", "Pd", "Pd", "Zn", "Zn", "Zn", "Zn", "O", "O", "O", "O", "Zn", "Zn", "Zn", "Zn", "O", "O", "O", "O", "Zn", "Zn", "Zn", "Zn", "O", "O", "O", "O", "Zn", "Zn", "Zn", "Zn", "O", "O", "O", "O", "Zn", "Zn", "Zn", "Zn", "O", "O", "O", "O", "Zn", "Zn", "Zn", "Zn", "O", "O", "O", "O", "Zn", "Zn", "Zn", "Zn", "O", "O", "O", "O", "Zn", "Zn", "Zn", "Zn", "O", "O", "O", "O", "Zn", "Zn", "Zn", "Zn", "O", "O", "O", "O", "Ge", "Pd", "Pd", "Pd", "Ge", "Ge", "Pd", "Pd", "Pd", "Ge", "Pd", "Pd", "Pd", "Ge", "Pd", "Pd", "Ge", "Pd", "Ge", "Pd", "Pd", "Pd", "Ge", "Pd", "Pd", "Ge", "Pd"], "cartesian_positions_angstrom": [[5.877, 0.045, -14.978], [5.186, 3.303, -14.976], [1.95, 2.17, -14.965], [3.27, -0.052, -14.907], [6.513, 1.868, -13.219], [3.23, 3.722, -13.312], [4.807, 5.56, -13.067], [4.095, 1.448, -13.071], [7.361, 4.121, -13.061], [3.228, 0.032, -10.914], [8.037, 2.906, -10.773], [4.83, 2.774, -10.735], [0.066, 0.029, -10.756], [6.39, 3.792, -10.096], [1.648, 1.035, -10.121], [4.882, 0.898, -10.12], [3.232, 3.763, -10.122], [6.452, 3.768, -8.119], [1.628, 0.967, -8.138], [4.854, 0.929, -8.13], [3.231, 3.753, -8.124], [0.013, 0.016, -7.518], [8.081, 2.837, -7.511], [4.843, 2.803, -7.513], [3.231, 0.022, -7.496], [0.006, 0.009, -5.532], [1.617, 2.818, -5.528], [3.238, 0.011, -5.518], [4.856, 2.808, -5.528], [4.863, 0.94, -4.908], [6.472, 3.748, -4.909], [1.618, 0.948, -4.908], [3.239, 3.749, -4.911], [4.858, 0.935, -2.929], [6.478, 3.74, -2.929], [1.619, 0.935, -2.929], [3.239, 3.74, -2.929], [0.0, 0.0, -2.296], [1.619, 2.805, -2.296], [3.239, 0.0, -2.296], [4.858, 2.805, -2.296], [0.0, 0.0, -0.316], [1.619, 2.805, -0.316], [3.239, 0.0, -0.316], [4.858, 2.805, -0.316], [4.858, 0.935, 0.316], [6.478, 3.74, 0.316], [1.619, 0.935, 0.316], [3.239, 3.74, 0.316], [4.858, 0.935, 2.296], [6.478, 3.74, 2.296], [1.619, 0.935, 2.296], [3.239, 3.74, 2.296], [0.0, 0.0, 2.929], [1.619, 2.805, 2.929], [3.239, 0.0, 2.929], [4.858, 2.805, 2.929], [0.001, -0.001, 4.905], [1.62, 2.798, 4.905], [3.243, -0.002, 4.905], [4.856, 2.805, 4.904], [4.86, 0.936, 5.533], [6.478, 3.736, 5.53], [1.623, 0.928, 5.534], [3.236, 3.738, 5.531], [6.475, 3.73, 7.503], [3.223, 3.743, 7.507], [1.619, 0.91, 7.511], [4.867, 0.937, 7.509], [8.088, 2.787, 8.131], [4.85, 2.812, 8.135], [6.491, 5.597, 8.137], [3.235, 5.605, 8.138], [4.774, 2.808, 10.104], [1.661, 2.727, 10.097], [3.288, 0.047, 10.105], [3.233, 5.61, 10.14], [4.877, 0.968, 10.722], [3.195, 3.747, 10.721], [1.64, 0.887, 10.706], [6.482, 3.719, 10.728], [6.492, 3.709, 12.609], [5.287, 1.492, 12.868], [2.533, 3.698, 12.869], [1.951, 0.312, 12.843], [3.256, 1.856, 14.44], [3.242, 5.588, 14.507], [4.83, 3.727, 14.59], [7.297, 5.165, 14.596], [7.338, 2.264, 14.628], [6.492, 3.708, 16.455], [1.968, 0.31, 16.452], [5.136, 1.507, 16.414], [2.601, 3.788, 16.418], [3.248, 5.598, 18.202], [4.796, 3.712, 18.294], [7.333, 2.251, 18.271], [3.237, 1.852, 18.189], [7.334, 5.181, 18.293], [6.488, 3.713, 20.123], [1.955, 0.346, 20.122], [5.182, 1.491, 20.126], [2.589, 3.732, 20.123], [3.251, 5.589, 21.886], [4.81, 3.712, 21.973], [7.337, 2.26, 21.997], [3.248, 1.848, 21.902], [7.318, 5.174, 21.97]]}}], "run_times": ["structure search with the learned potential PET-MAD (108 atoms): 321 s on 16 vCPUs (AMD EPYC).", "r²SCAN relaxation in our DFT code (108 atoms): 91 s on 16 vCPUs (AMD EPYC).", "r²SCAN single point in our DFT code (108 atoms): 860 s on 16 vCPUs (Intel Xeon)."]}